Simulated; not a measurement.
{"formula": "Ba2Zr7O16", "space_group": "R-3", "property": "point defect", "of": {"defect": "K on Ba's site"}, "method": {"name": "HSE06 supercell at one k-point, with the atoms held where r²SCAN left them after a search in PBEsol, and corrected for its size", "program": "VASP 6.6.1, with our DFT code for the band gap and the permittivities, and pydefect 0.10.1 for the correction"}, "notes": ["Charges from +3 to −1 were calculated, in a supercell of 75 atoms whose images lie 9.8 Å apart. There, at one mean-value k-point, away from Γ, VASP relaxed 16 defect structures with PBEsol, and then, with r²SCAN, the best at each charge that the defect held. A relaxation stops, often at its first step in the second functional, once it is predicted to gain under 4 meV more in the first or 8 meV in the second, and that gain is counted. One that runs out of steps may have up to 50 meV left. The size correction (after Kumagai and Oba) uses a static permittivity of 21 to 24 by axis.", "This K has no valence electron left to give once the defect's charge is −1, so at +1 the further holes are on the host's atoms. Only the nearest neighbours are listed, so longer bonds may be left out.", "The remaining notes are on the crystal's structure and ground state.", "The gap in r²SCAN is typically 20 to 30% too narrow, by our tests."], "caution": "Some of these results are doubtful; see the notes after them.", "values": {"host_band_gap_eV": 5.42, "stable_charges": null, "transition_levels": [{"charges": "+1/-1", "above_valence_band_eV": null, "below_conduction_band_eV": null}]}, "structure": {"cell": {"a": 6.479, "c": 27.197}, "sites": [["Ba", "6c", 0, 0, 0.3337], ["Zr", "3a", 0, 0, 0], ["Zr", "18f", 0.0021, 0.3689, 0.8837], ["O", "6c", 0, 0, 0.2342], ["O", "6c", 0, 0, 0.4315], ["O", "18f", 0.0054, 0.2693, 0.9551], ["O", "18f", 0.0132, 0.2889, 0.1374]], "relaxed_in": "r²SCAN", "starting_structure": "a calculated one from the Materials Project"}, "ground_state": {"method": "r²SCAN", "program": "our DFT code", "energy_above_hull_meV_per_atom": 34, "magnetic_order": "none"}, "notes_on_the_results": {"notes": ["VASP then ran HSE06 on four of the defect's structures and on the perfect cell, with the atoms held. Those are the states that were stable in r²SCAN or might become so, and the hybrid hasn't tested any other charge. The valence-band top is the perfect cell's highest level, moved by r²SCAN's step from its k-point to the true top, and the gap of 5.4 eV is HSE06's by our DFT code.", "The study in r²SCAN has these doubts. At a charge of +1, but for the move of the valence-band top to HSE06's, holes are bound hardly more deeply than in the perfect crystal, if at all, and may lie on the host. So that charge isn't counted. Whether a charge more positive than −1 is stable isn't known, since that turns on an energy that this method can't give. The hybrid ran only on its structures, so a level beside a charge of +1 isn't settled here either.", "As the Fermi level rises through the gap, the defect's charge seems to go from +1 to −1. (+1/−1) isn't settled, and came out 1.21 eV above the valence-band top and 4.22 eV below the conduction-band bottom. It takes more than one electron at once (negative U), and there the charge 0 lies 0.55 eV higher.", "Counting from the valence-band top, the study from r²SCAN's energies, in the same gap, has (+1/−1) at 1.09 eV. Not all of that study's levels are settled.", "At a charge of −1, it has 8 O at 2.68 to 2.78 Å, where Ba had 8 O at 2.66 to 2.71 Å. At a charge of +1, it has 7 O at 2.71 to 2.74 Å, where Ba had 8 O at 2.66 to 2.71 Å (of which 1 O is now 3.68 Å away), and one O atom has moved 1.5 Å away from the defect's site, and two O have formed a bond of 1.50 Å.", "At a charge of +1, HSE06 leaves a force of 1.2 eV/Å, net of any in the perfect cell, on an atom, so that state might gain up to some tenths of an eV by relaxing.", "HSE06 often makes so wide a gap too narrow, by a few tenths of an eV or, in the widest, by over 2 eV, so levels may lie further from one edge or both than is given, and one just inside the true gap may be missed."], "on_the_method": {"known_error": "Only two deep acceptors' levels were checked, which were 0.06 and 0.13 eV deeper than measured."}}, "run_times": {"this_property": ["Our DFT code, r²SCAN single point (25 atoms, 32 k-points): 13 s on 4 vCPUs (Intel Xeon Platinum 8259CL).", "Our DFT code, HSE06 single point with band energies (25 atoms, 25 k-points, bands at 4 k-points): 82 s on 16 vCPUs (AMD EPYC).", "Our DFT code, r²SCAN single point with band energies (25 atoms, 81 k-points, bands at 4 k-points): 16 s on 4 vCPUs (AMD EPYC).", "Our DFT code, r²SCAN DFPT Γ-point phonons, permittivity and Born charges with their ground state (25 atoms, 32 k-points, further k-points of its own for the field's response): 55 s on 16 vCPUs (Intel Xeon).", "pydefect, finite-size charge corrections, 27 runs: 2 to 5 s each on 4 vCPUs (AMD EPYC), summing to 69 s.", "Its runs, timed or not, include those on the perfect crystal, and the semilocal search for the defect's structures."]}}